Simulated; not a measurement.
{"step": "Rh(acac)(cod)* → Rh(cyclo[CCH2CH2CHCHCH2CH2CH])(acac)* + H*", "covered_by": "Si*, 8 in the cell, or 4.5 a nm²", "abbreviations": {"acac": "acetylacetonate, C5H7O2", "cod": "1,5-cyclooctadiene, C8H12"}, "face": "Rh(211)", "about": "Part of a network of reactions for the thermal atomic layer deposition of Rh on itself. The slab was cut from the crystal at rev-vdW-DF2's lattice (a = 3.811 Å), and is 8.4 Å thick, with its lowest 50% of atoms held. It has (111) terraces three atoms wide, between (100) steps. In rev-vdW-DF2's tests of this slab with Cl, CO and an adatom, a finer k-mesh than the energies' moved an energy of adsorption by up to 0.02 eV (1.3%), a wider cell (where the site was the same) by 0.006 eV (0.4%), and more held layers by 0.03 eV (1.7%), where the percentages are of those energies' mean size. The clean slab has no moment in rev-vdW-DF2, but r²SCAN+rVV10 has a magnetic state that is 2 meV an atom lower, which isn't used.", "method": "Plane-wave PAW DFT in our DFT code. rev-vdW-DF2 made the structures and vibrations, from starts that learned potentials proposed, and r²SCAN+rVV10, optB88-vdW and RPBE are single points on those structures. optB88-vdW is close kin to rev-vdW-DF2, so their agreement shows little. RPBE has no dispersion, so it binds large fragments too weakly, to the slab and to each other. A star marks what is adsorbed. Energies are electronic, with no zero-point energy unless they say so. PET-MAD ran with D3 dispersion. The slab is Rh120, with its lowest 60 atoms held, in a cell of 1.78 nm² by 27.5 Å, with a dipole correction. Its k-mesh is 2×2 shifted for structures and 2×2 shifted for energies, which are extrapolated from a Gaussian smearing of 0.2 eV. Each energy had a search for lower electronic states. rev-vdW-DF2's also tested for a magnet, and the other methods have spin only where it found one. In a bond or a structure the slab's atoms are marked (s) and the layer's (l), and z is from the slab's highest atom under the layer alone. Atoms count as bonded within 1.22 times the sum of their covalent radii plus 0.1 Å, and hollows of different stacking aren't told apart. Wavenumbers are with the slab held still, so by the reduced mass the stretch of a bond to one of its atoms is too low, by up to about half where that atom is much the lighter. The layer is held still too, so the stretch of a heavy atom's bond to one of its light atoms can be several times too low. The layer serves as the surface. Its atoms stay near their places in the lowest arrangement found in which all touch the slab, and none of the slab's moves by over about 1.8 Å. Each energy is taken against that layer alone. Whatever the equation names is added to the whole layer. Whether such a layer would form, or last at a process's temperature, isn't tested here. Each reactant and product is at its lowest found, in a cell of its own with the whole layer.", "the_layer_alone_in_rev-vdW-DF2": {"copies_by_their_bonds": {"Si to 5 Rh": 8}, "contacts_of_bonding_length_between_copies": {"Si–Si": 6}}, "search": "The learned potential PET-MAD began 18 scans and 40 guesses with the bonds half made, and refined the lowest. DFT tried 2 of its lowest paths, and a lower one may exist. Moves between sites are taken to be faster than the step.", "known_errors": ["Against 15 barriers of small molecules on Ru, Rh, Ir and NiAl, derived from measurements (three are those of functionals that match molecular beams, one of them RPBE), the mean absolute error was 0.41 eV (46% of the mean size) in rev-vdW-DF2, 0.50 (55%) in r²SCAN+rVV10, 0.35 (39%) in optB88-vdW and 0.16 (18%) in RPBE. On average rev-vdW-DF2 put the 7 from the gas 0.56 eV (77%) too low, the 5 splittings on the surface 0.29 eV (31%) too low and the 3 recombinations 0.28 eV (22%) too high. In rev-vdW-DF2, 29 differences between them of over 0.2 eV (0.87 on average) were 58% off, and 86% had the right sign. So rev-vdW-DF2 missed our pass mark (0.2 eV and 25%, with differences under 50% off and 85% right in sign). RPBE met it. Trends between faces are barely tested. No measured case had a halogen, a precursor or a large ligand, or was on Mo or a silicide.", "In all 26 whole reactions that were checked against tabulated enthalpies (of metal halides, carbonyls and RuO₄), all four methods put the way from the gaseous precursor to the film too far uphill, by a mean 1.6 to 1.9 eV a molecule (47% to 57% of the mean size). Their spread doesn't show this error, and how it's shared among the steps is unknown.", "That check is of clean faces. Among spectators only two values were checked, water's binding among O on Ru and CO's barrier to burning among O on Rh (with 0.44 of a layer, against the measured 0.5), and the mean absolute error was 0.18 eV (20% of the mean size) in rev-vdW-DF2, 0.33 (37%) in r²SCAN+rVV10, 0.18 (21%) in optB88-vdW and 0.27 (30%) in RPBE. These are too few for a pass.", "A lower arrangement may exist. A fragment that is no step's reactant has seldom had such a start.", "Of 161 random states and tops on covered faces, a search twice as long from another seed found one lower by over 0.1 eV for 29 (18%), by 1.12 eV at most, and only a higher one for 25. It found one for 1 of the 2 that had none.", "In 14 random cases with no spin in the narrower cells, VASP's r²SCAN+rVV10 gave the saddles' heights over their two ends within 0.008 eV of this program's on average (1.0% of their mean size), and 0.04 eV at worst."], "outcome": "The top is a saddle that was converged on DFT's forces, with a negative curvature along its mode. DFT relaxations from its two sides gave the structures before and after it. Those could stop at 0.05 eV/Å, so either may be a shelf and no true minimum.", "top_above_the_reactants_eV": {"covered": {"rev-vdW-DF2": 0.56, "r²SCAN+rVV10": 0.64, "optB88-vdW": 0.7, "RPBE": 1.14, "range": "0.58 eV, 76% of their mean size (0.14 eV without RPBE)"}, "clean": {"rev-vdW-DF2": 0.27, "r²SCAN+rVV10": 0.3, "optB88-vdW": 0.26, "RPBE": 0.28}}, "top_above_the_free_molecule_eV": {"covered": {"rev-vdW-DF2": -2.64, "r²SCAN+rVV10": -3.38, "optB88-vdW": -2.49, "RPBE": 0.93, "range": "4.31 eV, 183% of their mean size (0.89 eV without RPBE)", "signs": "differ, but only by RPBE's"}, "clean": {"rev-vdW-DF2": -3.24, "r²SCAN+rVV10": -3.96, "optB88-vdW": -3.19, "RPBE": 0.12}}, "rise_of_the_top_from_the_clean_face_eV": {"rev-vdW-DF2": 0.61, "r²SCAN+rVV10": 0.58, "optB88-vdW": 0.7, "RPBE": 0.81, "range": "0.23 eV, 34% of their mean size (0.12 eV without RPBE)", "signs": "agree"}, "rates": {"about": "By transition-state theory, at kT/h over the highest in free energy of the top and the two sides, with no tunnelling, diffusion or count of equivalent paths. Where two fragments meet, a constant is per site, and is to be multiplied by both coverages. The adsorbate's atoms vibrate harmonically on a rigid slab, with imaginary modes and those under 50 cm⁻¹ raised to that, which understates the entropy of what is loosely bound. They leave out the layer's own vibrations and the entropy of its arrangements. The products apart have no energy here, so no rise to them is counted.", "°C": [200, 300, 400], "forward": {"rev-vdW-DF2_zero_point_change_to_the_top_eV": -0.21, "rev-vdW-DF2_prefactor_over_the_top_at_300_°C_per_s": "8.4e+12", "log10_rate_constant_per_s": {"rev-vdW-DF2": [9.2, 9.9, 10.5], "r²SCAN+rVV10": [8.3, 9.2, 9.8], "optB88-vdW": [7.6, 8.6, 9.4], "RPBE": [3.0, 4.8, 6.1], "range": [6.2, 5.1, 4.4], "range_without_RPBE": [1.6, 1.3, 1.1]}}, "from_the_gas": {"about": "Of an ideal gas that is trapped at every collision, and then either leaves or takes this step, on 15 sites a nm².", "collisions_per_site_and_s_at_10_Pa": [4600.0, 4200.0, 3800.0], "log10_chance_per_collision": {"rev-vdW-DF2": [0.0, 0.0, 0.0], "r²SCAN+rVV10": [0.0, 0.0, 0.0], "optB88-vdW": [0.0, 0.0, 0.0], "RPBE": [-15.2, -13.8, -12.7], "range": [15.2, 13.8, 12.7], "range_without_RPBE": [0.0, 0.0, 0.0]}}}, "in_rev-vdW-DF2": {"apart": {"Rh(acac)(cod)*": "Rh to 2 Si; C to 1 Rh (×3); O to 1 Si (×2)"}, "along_the_path": {"before": {"eV_against_the_top_on_the_structures_mesh": -0.25, "parting_C16–H17_Å": 1.13, "bonded": "Rh to 2 Rh and 1 Si; C to 1 Rh (×2); O to 1 Si; O to 1 Rh; H to 1 Rh"}, "top": {"eV_against_the_top_on_the_structures_mesh": 0.0, "parting_C16–H17_Å": 1.51, "bonded": "Rh to 2 Rh and 1 Si; C to 1 Rh (×3); O to 1 Si; O to 1 Rh; H to 1 Rh (×2)"}, "after": {"eV_against_the_top_on_the_structures_mesh": -0.43, "parting_C16–H17_Å": 2.38, "bonded": "Rh to 2 Rh and 1 Si; C to 1 Rh (×5); O to 1 Si; O to 1 Rh; H to 3 Rh; H to 1 Rh"}}, "at_the_top": {"bonds_to_the_slab_Å": {"Rh1–Si(l)": [2.64], "Rh1–Rh(s)": [2.73, 2.94], "C6–Rh(s)": [2.12], "O7–Si(l)": [1.69], "C8–Rh(s)": [2.23], "O15–Rh(s)": [2.12], "C16–Rh(s)": [2.1], "H17–Rh(s)": [1.68], "H19–Rh(s)": [1.94]}, "own_bonds_Å": {"C2–C6": 1.52, "C6–O7": 1.45, "C6–C8": 1.5, "C8–C10": 1.41, "C10–C11": 1.51, "Rh1–O15": 2.19, "C10–O15": 1.33, "Rh1–C16": 2.09, "Rh1–C18": 2.14, "C16–C18": 1.42, "C18–C20": 1.53, "C20–C23": 1.54, "Rh1–C26": 2.14, "C23–C26": 1.51, "Rh1–C28": 2.15, "C26–C28": 1.42, "C28–C30": 1.53, "C16–C33": 1.52, "C30–C33": 1.54}, "bader_charge_e": -1.03, "bader_charges_e": {"Rh1": 0.41, "C2": 0.01, "C6": 0.36, "O7": -1.29, "C8": -0.09, "C10": 0.61, "C11": 0.01, "O15": -1.09, "C16": -0.18, "C18": -0.1, "C20": 0.05, "C23": 0.06, "C26": -0.07, "C28": -0.08, "C30": 0.05, "C33": 0.05}, "work_function_eV": {"the_layer_alone": 5.2, "with_it": 4.1}, "wavenumbers_cm-1": "858i 41 56 81 107 114 119 137 141 165 171 184 199 218 230 237 248 268 271 287 321 334 356 364 365 405 433 439 468 474 506 525 554 561 591 659 661 682 750 763 792 803 810 832 853 867 873 915 921 941 975 985 989 993 996 1005 1030 1051 1095 1130 1142 1162 1169 1178 1203 1219 1257 1274 1285 1290 1304 1325 1337 1343 1354 1376 1384 1391 1398 1408 1416 1422 1432 1439 1449 1458 1672 2480 2816 2848 2890 2894 2904 2922 2941 2942 2950 2973 2985 2992 3000 3014 3030 3040 3043", "structure_Å": "Rh1 0.00 0.00 1.73; C2 3.86 -3.67 2.28; H3 3.66 -3.53 3.36; H4 3.49 -4.65 1.98; H5 4.97 -3.66 2.15; C6 3.20 -2.52 1.52; O7 1.78 -2.58 1.81; C8 3.88 -1.24 1.90; H9 4.67 -1.34 2.65; C10 3.26 0.03 1.86; C11 3.73 1.16 2.73; H12 3.04 1.26 3.59; H13 3.68 2.13 2.18; H14 4.75 1.00 3.10; O15 2.11 0.20 1.21; C16 -2.04 0.38 2.02; H17 -3.19 0.53 1.07; C18 -1.79 -0.98 2.36; H19 -2.28 -1.75 1.67; C20 -1.70 -1.53 3.78; H21 -2.10 -2.55 3.79; H22 -2.36 -0.93 4.43; C23 -0.26 -1.53 4.31; H24 -0.25 -1.52 5.41; H25 0.23 -2.47 4.00; C26 0.58 -0.39 3.76; H27 1.66 -0.59 3.78; C28 0.16 0.96 3.65; H29 0.95 1.72 3.57; C30 -1.18 1.48 4.14; H31 -1.05 2.52 4.49; H32 -1.50 0.91 5.02; C33 -2.28 1.46 3.06; H34 -3.29 1.33 3.50; H35 -2.31 2.43 2.53; Rh(s) -1.34 -1.95 -0.01; Rh(s) -1.95 0.68 -0.05; Si(l) -0.07 2.27 0.39; Rh(s) 3.31 -2.45 -0.60; Si(l) 0.83 -2.76 0.43; Rh(s) 5.15 -0.60 0.19; Rh(s) 2.73 0.25 -0.82"}}, "notes": ["Rh(acac)(cod)* is bound differently on the clean face (Rh to 5 Rh; C to 1 Rh (×4); O to 1 Rh (×2); H to 1 Rh), so the two faces' values are of unlike states.", "Rh(acac)(cod)* is taken as it lands from the gas, with no full bond from its Rh to the slab. A form with one may be much lower, and may be the one in which it lands on another face."], "run_times": ["a search for a fragment's layers with the learned potential PET-MAD (162 atoms): 6,352 s on 16 vCPUs (Intel Xeon).", "anneals by molecular dynamics, and relaxations with a learned potential, and not DFT (128 atoms): 90 s on one shared H100.", "relaxations with a learned potential, and not DFT (128 atoms): 1 s on one shared H100.", "rev-vdW-DF2 relaxation of a slab in our DFT code, 4 runs (128 atoms): 144 to 336 s each on 16 vCPUs (AMD EPYC, Intel Xeon).", "rev-vdW-DF2 single point on a slab in our DFT code, with a search for lower electronic states, 4 runs (128 to 163 atoms): 108 to 874 s each on 16 vCPUs (AMD EPYC).", "a search for a fragment's poses with the learned potential PET-MAD (163 atoms): 2,866 s on 16 vCPUs (AMD EPYC).", "a search for a step's saddles with the learned potential PET-MAD (163 atoms): 2,926 s on 16 vCPUs (Intel Xeon).", "rev-vdW-DF2 search for a saddle and its ends in our DFT code, with the learned potential PET-MAD choosing the steps (163 atoms): 2,770 s on 16 vCPUs (Intel Xeon).", "r²SCAN+rVV10 single point on a slab in our DFT code, with a search for lower electronic states, 2 runs (128 to 163 atoms): 305 to 356 s each on 16 vCPUs (AMD EPYC).", "optB88-vdW single point on a slab in our DFT code, with a search for lower electronic states, 2 runs (128 to 163 atoms): 135 to 167 s each on 16 vCPUs (AMD EPYC, Intel Xeon).", "RPBE single point on a slab in our DFT code, with a search for lower electronic states, 2 runs (128 to 163 atoms): 86 to 199 s each on 16 vCPUs (AMD EPYC, Intel Xeon).", "rev-vdW-DF2 force constants of an adsorbate by finite differences in our DFT code, 6 runs (163 atoms): 2,315 to 5,799 s each on 16 vCPUs (AMD EPYC, Intel Xeon)."]}